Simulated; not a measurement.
{"fragment": "CHC(C)O", "formula": "C3HO", "face": "Mo(110)", "about": "Part of a network of reactions for the thermal atomic layer deposition of Mo on itself. The slab was cut from the crystal at rev-vdW-DF2's lattice (a = 3.149 Å), and is 6.7 Å thick, with its lowest 50% of atoms held. In rev-vdW-DF2's tests of this slab with Cl, CO and an adatom, a finer k-mesh than the energies' moved an energy of adsorption by up to 0.03 eV (1.5%), a wider cell (where the site was the same) by 0.02 eV (0.8%), and more held layers by 0.02 eV (0.9%), where the percentages are of those energies' mean size. ", "method": "Plane-wave PAW DFT. rev-vdW-DF2 made the structures and vibrations, from starts that learned potentials proposed, and r²SCAN+rVV10, optB88-vdW and RPBE are single points on those structures. optB88-vdW is close kin to rev-vdW-DF2, so their agreement shows little, and RPBE has no dispersion, so it binds large fragments too weakly. A star marks what is adsorbed. Each fragment is alone in its cell on a clean face, where a film that grows is crowded and rough. Energies are electronic, with no zero-point energy unless they say so. The slab is Mo64, with its lowest 32 atoms held, in a cell of 1.12 nm² by 22.5 Å, with a dipole correction. Its k-mesh is 2×2 shifted for structures and 3×3 for energies, which are extrapolated from a Gaussian smearing of 0.2 eV. Each energy had a search for lower electronic states. rev-vdW-DF2's also tested for a magnet, and the other methods have spin only where it found one. Free molecules and solids were relaxed in rev-vdW-DF2 too, in cells and meshes of their own, and each method has one cutoff for them and the slab. Atoms count as bonded within 1.22 times the sum of their covalent radii plus 0.1 Å, and hollows of different stacking aren't told apart. Wavenumbers are with the slab held still, so by the reduced mass the stretch of a bond to one of its atoms is too low, by up to about half where that atom is much the lighter.", "search": "The learned potential PET-MAD relaxed 112 starts, which were made by docking it at random sites. It then tried 64 changes to the lowest. Another learned potential relaxed 144 more starts. DFT relaxed 3 of the proposed structures.", "known_errors": ["Against 9 binding energies of H, O and small molecules on Ru, Rh and Ir, derived from measurements, the mean absolute error was 0.33 eV (29% of the mean size) in rev-vdW-DF2, 0.49 (43%) in r²SCAN+rVV10, 0.33 (29%) in optB88-vdW and 0.29 (25%) in RPBE. In rev-vdW-DF2, all of them were too strong. RPBE's error is mostly that of NH₃ and two alkanes, which it binds too weakly or not at all. In rev-vdW-DF2, 7 differences between them of over 0.2 eV (0.61 on average) were 25% off, and 100% had the right sign. So rev-vdW-DF2 missed our pass mark (0.2 eV and 25%, with differences under 50% off and 85% right in sign). Trends between faces are barely tested. No measured case had a halogen, a precursor or a large ligand, or was on Mo or a compound.", "A random 75 early fragments were searched again, about three times as hard and from another seed. In rev-vdW-DF2 that found a state over 0.1 eV lower (3% of a mean formation energy) in 6 of them, by at most 0.8 eV. The larger ones among them had had about 50 to 65 starts on PET-MAD, where later ones have 112."], "first_starts_that_became_something_else_on_PET-MAD": {"CHCC* + O*": 34, "CCHCO*": 3, "CCCHO*": 1}, "formation_energy_eV": {"reaction": "3 CH4(g) + H2O(g) → CHC(C)O* + 6.5 H2(g)", "rev-vdW-DF2": 2.91, "r²SCAN+rVV10": 3.23, "optB88-vdW": 2.95, "RPBE": 4.29, "range": "1.38 eV, 41% of their mean size (0.32 eV without RPBE)", "signs": "agree"}, "in_rev-vdW-DF2": {"bonded": "C to 3 Mo (×3); O to 2 Mo", "bonds_to_the_slab_Å": {"C1–Mo(s)": [2.06, 2.15, 2.22], "C2–Mo(s)": [2.36, 2.43, 2.51], "C3–Mo(s)": [2.21, 2.25, 2.33], "O5–Mo(s)": [2.16, 2.21]}, "own_bonds_Å": {"C1–C2": 1.41, "C2–C3": 1.49, "C3–H4": 1.1, "C2–O5": 1.4}, "bader_charge_e": -2.08, "bader_charges_e": {"C1": -0.79, "C2": 0.36, "C3": -0.69, "H4": 0.07, "O5": -1.03}, "work_function_eV": {"clean": 4.84, "with_it": 4.82}, "d_band_centre_of_the_bonded_atoms_when_clean_eV": -0.21, "largest_move_of_a_slab_atom_Å": 0.25, "wavenumbers_cm-1": "216 269 316 342 426 462 488 529 575 618 832 882 980 1222 2955", "poses_and_their_eV_above_it_on_the_structures_mesh": [["C to 3 Mo (×3); O to 2 Mo", 0.0], ["C to 3 Mo; C to 2 Mo (×2); O to 2 Mo", 0.05], ["C to 4 Mo; C to 1 Mo; C to 3 Mo", 0.33]], "structure_Å": "C1 0.00 0.00 1.39; C2 1.17 -0.71 1.75; C3 2.56 -0.23 1.55; H4 3.16 -0.02 2.45; O5 1.04 -2.11 1.75; Mo(s) -0.43 -1.78 0.13; Mo(s) -1.38 0.82 0.09; Mo(s) 1.41 0.89 0.03; Mo(s) 2.47 -1.98 0.14; Mo(s) 4.13 0.69 0.08"}, "run_times": ["a search for a fragment's poses with the learned potential PET-MAD (69 atoms): 277 s on 16 vCPUs (AMD EPYC).", "relaxations with a learned potential, and not DFT (69 atoms): 12 s on one shared H100.", "rev-vdW-DF2 relaxation of a slab, 4 runs (64 to 69 atoms): 29 to 81 s each on 16 vCPUs (AMD EPYC).", "rev-vdW-DF2 single point on a slab, with a search for lower electronic states, 4 runs (64 to 69 atoms): 19 to 335 s each on 16 vCPUs (AMD EPYC).", "r²SCAN+rVV10 single point on a slab, with a search for lower electronic states, 2 runs (64 to 69 atoms): 117 to 123 s each on 16 vCPUs (AMD EPYC).", "optB88-vdW single point on a slab, with a search for lower electronic states, 2 runs (64 to 69 atoms): 37 to 52 s each on 16 vCPUs (AMD EPYC).", "RPBE single point on a slab, with a search for lower electronic states, 2 runs (64 to 69 atoms): 32 to 53 s each on 16 vCPUs (AMD EPYC).", "rev-vdW-DF2 force constants of an adsorbate by finite differences in the DFT code (69 atoms): 609 s on 16 vCPUs (AMD EPYC)."]}